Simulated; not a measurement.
{"material": "Ca", "structure_type": "space group P6_3/mmc", "space_group": "P6_3/mmc (194)", "method": "Plane-wave PAW DFT, on a perfect, fully ordered crystal. r²SCAN, PBEsol and RPBE each relaxed it at 0 K within its space group, and searched its primitive cell for a lower electronic or magnetic state. Each keeps its own lattice. The main method is r²SCAN, whose lattice and moments any further method takes, with no such search. Spin–orbit coupling is left out unless it's named. Each film or square line is a flawless single crystal at 295 K, with the bulk's bands, and with walls that are assumed to scatter every electron diffusely. Grain boundaries, liners, surface states and confinement are left out, so the narrowest widths only show that model's limit. It's solved in the relaxation-time approximation, in which each state takes the transport time of the nearest patch of the Fermi surface in the bulk's full Boltzmann solution for scattering by phonons. A mean is over 192 evenly spread orientations, as for long grains in series.", "lab_check": "This model passed its lab check on elemental metals' films. With diffuse faces the main method differed from 16 measured rises in resistivity of thin single-crystal films, of 6 elemental metals and nearly all from one laboratory, by 39% on average (12 too low), where our limit for passing is 50%, and gave about half of the one magnet's. It differed from 12 less certain values by a factor of 1.5 on average. An earlier study of this model missed a stricter limit on more films. Lines are unchecked. No compound has a firm check.", "conventional_cell_by_method": {"r²SCAN": {"a_A": 3.9343, "c_A": 6.4772, "stress_left_GPa": 0.4}, "PBEsol": {"a_A": 3.8493, "c_A": 6.357}, "RPBE": {"a_A": 3.9734, "c_A": 6.5342}}, "primitive_cell_in_r²SCAN": {"vectors_A": [[3.9343, 0.0, 0.0], [-1.9671, 3.4072, 0.0], [0.0, 0.0, 6.4772]], "fractional_sites": [["Ca", 0.3333, 0.6667, 0.25], ["Ca", 0.6667, 0.3333, 0.75]]}, "doubts": ["Some of these results are doubtful; see the notes after them."], "largest_difference_from_a_fuller_solution_on_the_Cartesian_axes_at_5_to_20_nm_percent": {"r²SCAN": 1.9, "PBEsol": 1.8, "RPBE": 2.7}, "widths_nm": [2, 3, 4, 5, 7, 10, 15, 20, 30, 50], "mean_resistivity_uohm_cm": {"r²SCAN": {"bulk": 8.14, "film": [42.1, 32.4, 27.2, 23.9, 20.0, 16.7, 14.1, 12.6, 11.1, 9.89], "line": [90.3, 63.9, 50.5, 42.4, 33.0, 25.7, 20.0, 17.0, 14.0, 11.6]}, "PBEsol": {"bulk": 8.52, "film": [52.5, 39.9, 33.1, 28.8, 23.7, 19.6, 16.1, 14.3, 12.4, 10.8], "line": [120.0, 83.9, 65.5, 54.4, 41.5, 31.8, 24.1, 20.1, 16.2, 13.0]}, "RPBE": {"bulk": 7.87, "film": [46.2, 35.3, 29.5, 25.8, 21.3, 17.7, 14.7, 13.0, 11.3, 9.91], "line": [103.0, 72.3, 56.8, 47.5, 36.6, 28.2, 21.6, 18.2, 14.7, 11.9]}}, "least_and_most_of_the_orientations_tried_in_r²SCAN_uohm_cm": {"film": {"5 nm": [15.6, 27.8], "10 nm": [11.7, 19.0], "20 nm": [9.41, 14.0]}, "line": {"5 nm": [27.1, 47.2], "10 nm": [17.3, 28.4], "20 nm": [12.1, 18.5]}}, "by_top_face_in_r²SCAN_uohm_cm": {"(0001), with the current along [11-20]": {"film": {"5 nm": 20.1, "10 nm": 15.2, "20 nm": 12.3}, "line": {"5 nm": 44.3, "10 nm": 26.7, "20 nm": 17.7}}, "(0001), with the current at right angles to [11-20]": {"film": {"5 nm": 20.1, "10 nm": 15.2, "20 nm": 12.3}, "line": {"5 nm": 41.8, "10 nm": 25.9, "20 nm": 17.5}}, "(10-10), with the current along [-12-10]": {"film": {"5 nm": 23.1, "10 nm": 17.0, "20 nm": 13.3}, "line": {"5 nm": 44.3, "10 nm": 26.7, "20 nm": 17.7}}, "(10-10), with the current at right angles to [-12-10]": {"film": {"5 nm": 15.6, "10 nm": 11.7, "20 nm": 9.41}, "line": {"5 nm": 27.1, "10 nm": 17.3, "20 nm": 12.1}}, "(11-20), with the current along [0001]": {"film": {"5 nm": 17.1, "10 nm": 12.3, "20 nm": 9.65}, "line": {"5 nm": 27.1, "10 nm": 17.3, "20 nm": 12.1}}, "(11-20), with the current at right angles to [0001]": {"film": {"5 nm": 27.8, "10 nm": 19.0, "20 nm": 14.0}, "line": {"5 nm": 41.8, "10 nm": 25.9, "20 nm": 17.5}}, "(10-11), with the current along [-12-10]": {"film": {"5 nm": 27.3, "10 nm": 18.7, "20 nm": 13.8}, "line": {"5 nm": 44.8, "10 nm": 27.0, "20 nm": 17.9}}, "(10-11), with the current at right angles to [-12-10]": {"film": {"5 nm": 23.5, "10 nm": 15.9, "20 nm": 11.7}, "line": {"5 nm": 37.0, "10 nm": 22.3, "20 nm": 14.7}}}, "mean_resistivity_of_a_10_nm_line": {"range_across_methods_as_percent_of_their_mean": 21.0, "over_copper's_in_the_same_functional": {"r²SCAN": 3.17, "PBEsol": 3.96, "RPBE": 3.25}}, "mean_resistivity_of_a_5_nm_line": {"range_across_methods_as_percent_of_their_mean": 25.0, "over_copper's_in_the_same_functional": {"r²SCAN": 2.92, "PBEsol": 3.79, "RPBE": 3.08}}, "notes_on_the_results": {"doubts": ["In r²SCAN the search found a spin-polarised state 20 meV an atom lower, with next to no net moment on any atom. It wasn't taken, so the values are those of the state without spin. r²SCAN tends to overstate metals' magnetism, so the real crystal may have no such state."]}, "run_times": ["r²SCAN relaxation of the crystal, with a search for lower electronic states, in the DFT code (2 atoms): 75 s on 32 vCPUs (Intel Xeon).", "PBEsol relaxation of the crystal, with a search for lower electronic states, in the DFT code (2 atoms): 12 s on 32 vCPUs (AMD EPYC).", "RPBE relaxation of the crystal, with a search for lower electronic states, in the DFT code (2 atoms): 38 s on 32 vCPUs (Intel Xeon).", "r²SCAN phonons and phonon-limited resistivity, in the DFT code (2 atoms): 383 s on 32 vCPUs (Intel Xeon).", "PBEsol phonons and phonon-limited resistivity, in the DFT code (2 atoms): 91 s on 32 vCPUs (AMD EPYC).", "RPBE phonons and phonon-limited resistivity, in the DFT code (2 atoms): 118 s on 32 vCPUs (AMD EPYC)."]}